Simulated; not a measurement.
{"formula": "K2MnF6", "space_group": "Fm-3m", "property": "Bader charges", "method": {"name": "r²SCAN+U (U = 1.7 eV on Mn), with Bader's analysis of the density", "program": "our DFT code", "known_error": "In our tests on over 100 crystals, our DFT code's and VASP's mean charges of an element differed by 0.01 e in the median, and by about 0.3 e at most, in perchlorates, where our DFT code's match a calculation with all the electrons."}, "notes": ["A Bader charge is not an oxidation state: in a salt it's usually smaller, and in an alloy it also counts how the atoms share the space.", "Our own script averages the atoms' charges, and gives any maximum of the density on a bond between two like atoms of a non-metal or metalloid to those atoms.", "The remaining notes are on the crystal's structure and ground state.", "In our tests on five chlorides and bromides, the gap in r²SCAN with a U was up to 1.5 eV too narrow. We have tested no fluoride, whose gap may be several eV too narrow.", "r²SCAN+U can choose the wrong magnetic order, or give one to a crystal that really has none."], "caution": "The crystal's structure or ground state is in some doubt; see the notes after the results.", "values": {"mean_charges_e": {"K": 0.91, "Mn": 2.24, "F": -0.68}, "mean_basin_volumes_Å3": {"K": 18.6, "Mn": 6.1, "F": 14.9}}, "structure": {"cell": {"a": 8.123}, "sites": [["K", "8c", 0.25, 0.25, 0.25], ["Mn", "4a", 0, 0, 0], ["F", "24e", 0.2228, 0, 0]], "relaxed_in": "r²SCAN+U (U = 1.7 eV on Mn)", "starting_structure": "a calculated one from the Materials Project"}, "ground_state": {"method": "r²SCAN+U", "program": "our DFT code", "energy_above_hull_meV_per_atom": 5, "magnetic_order": "antiferromagnetic", "kind_of_order_is_decided_in_this_method": false}, "notes_on_the_results": {"notes": ["The remaining notes are on the crystal's structure and ground state.", "The crystal lies 5 meV per atom above another structure of this formula, one built by analogy with a form of K₂TcF₆, in space group P-3m1.", "The magnetic order is undecided, since the lowest states are too close to rank with confidence.", "The gap depends on the order: in r²SCAN+U and on the same k-points, another state, with a net moment of 3.0 μB per formula unit, has a gap that is 0.08 eV narrower."]}, "run_times": {"this_property": ["Our DFT code, r²SCAN+U single point with Bader charges (18 atoms, 216 k-points, spin-polarised): 18 s on 16 vCPUs (AMD EPYC)."]}}